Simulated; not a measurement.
{"material": "amorphous Si₀.₈Zr₀.₂O₂ on monolayer WSe₂", "family": "amorphous insulators on monolayer channels", "design": {"channel": "WSe2", "host": "Si", "guest": "Zr", "share": 0.2, "nitrogen": 0}, "what": "one cell of amorphous Si₀.₈Zr₀.₂O₂", "formula": "Zr7O70Si28", "method": "Quenched from the melt with the learned potential PET-MAD, which also gave the vibrations, and relaxed with its cell in r²SCAN (our DFT code). The gap with vibrations is from one snapshot, so its difference from the gap at rest is noisy. A gap is at Γ. It passes over one filled level for every 20 anions, and up to as many empty ones that are spread over fewer than ten atoms. The optical permittivity is from r²SCAN in VASP.", "check_against_measurements": {"summary": "This method failed its check, against 20 barriers for holes by photoemission on MoS₂ and WS₂ of one or more layers. A change of insulator was 1.31 eV off (root mean square), where 0.5 was allowed and predicting no change gives 1.28. The values were 1.0 eV off, and the worst, one each of TiO₂ and ZnO, 2.5 eV. Three changes of channel on silica were 0.95 eV off, against 0.57. Six conduction edges by internal photoemission were from 0.4 eV too low to 1.4 eV too high. These figures are from before hydrogen was tethered to the anions in the melt. The channel's gap, which the barrier for electrons subtracts, is unchecked, as are the density, the permittivity and the bonds.", "properties": {}}, "caveats": ["By our own rule, a cell is partly crystallised if its cations' strongest Bragg peak is over half a perfect crystal's. Glassy ones have 0.15 to 0.4 of it, and some lie between.", "The hybrid's gaps of these glasses can miss those of real films by about 2 eV either way. Silica's is 9.9 eV against a measured 8.9 (Afanas'ev and Stesmans, 2000)."], "quench_ps": 13.8, "partly_crystallised": false, "density_g_cm3": 2.578, "optical_permittivity_zz": 2.361, "gap_ev": {"r2scan": 5.688, "hse06": 6.38, "dielectric_dependent_pbe0": 8.945, "dielectric_dependent_pbe0_with_vibrations": 8.68}, "cations": {"Si": {"anions_around": 4.036, "median_bond_angstrom": 1.62}, "Zr": {"anions_around": 5.286, "median_bond_angstrom": 2.028}}, "largest_force_left_ev_angstrom": 0.045, "structure_from_learned_potential": {"lattice_angstrom": [[11.798, 0.0, 0.0], [0.0, 11.798, 0.0], [0.0, 0.0, 11.798]], "sites_fractional": [["O", 0.2549, 0.2251, 0.0544], ["Si", 0.0808, 0.1599, 0.54], ["Si", 0.5399, 0.0547, 0.1278], ["O", 0.7389, 0.4925, 0.8351], ["Si", 0.4321, 0.9812, 0.9103], ["O", 0.659, 0.5928, 0.017], ["O", 0.4742, 0.3295, 0.1926], ["Si", 0.3261, 0.23, 0.5157], ["O", 0.2964, 0.575, 0.6011], ["O", 0.4887, 0.4577, 0.4492], ["Si", 0.0318, 0.9318, 0.6169], ["O", 0.2621, 0.5722, 0.8189], ["O", 0.7357, 0.7879, 0.5459], ["Si", 0.4458, 0.7423, 0.8713], ["O", 0.0229, 0.642, 0.5199], ["O", 0.2053, 0.1105, 0.2784], ["O", 0.1402, 0.035, 0.0831], ["O", 0.1834, 0.64, 0.0237], ["O", 0.1124, 0.8527, 0.5427], ["Si", 0.0538, 0.1144, 0.7747], ["O", 0.6121, 0.1914, 0.4314], ["O", 0.6237, 0.9828, 0.2102], ["Si", 0.2382, 0.4641, 0.5434], ["O", 0.9897, 0.0985, 0.2535], ["O", 0.8521, 0.2003, 0.9993], ["O", 0.7107, 0.0917, 0.8504], ["O", 0.0874, 0.9872, 0.7316], ["Zr", 0.4359, 0.7005, 0.1821], ["O", 0.5099, 0.0126, 0.8014], ["O", 0.4322, 0.1562, 0.5626], ["O", 0.7237, 0.5178, 0.6115], ["Si", 0.665, 0.727, 0.9988], ["Zr", 0.1452, 0.7635, 0.1379], ["Zr", 0.3799, 0.4787, 0.3113], ["O", 0.5789, 0.7621, 0.8992], ["O", 0.0316, 0.2359, 0.4372], ["O", 0.7113, 0.3882, 0.4364], ["O", 0.7042, 0.9003, 0.7379], ["Zr", 0.3301, 0.2122, 0.2343], ["O", 0.3777, 0.8577, 0.8916], ["Si", 0.209, 0.11, 0.9892], ["O", 0.5167, 0.9762, 0.0181], ["O", 0.2422, 0.4836, 0.4098], ["O", 0.6325, 0.0743, 0.6291], ["O", 0.7904, 0.7724, 0.9771], ["O", 0.1024, 0.9015, 0.2643], ["Si", 0.5682, 0.1746, 0.5623], ["Si", 0.7184, 0.4771, 0.9746], ["O", 0.2862, 0.4399, 0.9856], ["O", 0.5964, 0.1717, 0.0842], ["Si", 0.2152, 0.3614, 0.0705], ["Si", 0.783, 0.4948, 0.4802], ["O", 0.8232, 0.1944, 0.3762], ["O", 0.0084, 0.0423, 0.5348], ["Si", 0.8768, 0.8617, 0.0414], ["Zr", 0.0567, 0.7659, 0.4058], ["O", 0.2497, 0.372, 0.2025], ["Si", 0.9518, 0.2091, 0.3282], ["O", 0.4604, 0.4924, 0.7239], ["O", 0.6889, 0.3018, 0.2354], ["Si", 0.7079, 0.2664, 0.3671], ["Zr", 0.5522, 0.4429, 0.5946], ["O", 0.9278, 0.5294, 0.7004], ["O", 0.0682, 0.2043, 0.6709], ["O", 0.7621, 0.61, 0.4115], ["Si", 0.7977, 0.5599, 0.7299], ["Si", 0.6879, 0.8635, 0.2102], ["O", 0.9105, 0.4556, 0.4968], ["O", 0.8148, 0.8762, 0.1651], ["Si", 0.835, 0.0973, 0.9104], ["O", 0.4239, 0.7039, 0.7422], ["O", 0.8652, 0.9795, 0.9729], ["Si", 0.1092, 0.032, 0.2234], ["Si", 0.9995, 0.5237, 0.5795], ["O", 0.402, 0.6484, 0.9636], ["Si", 0.64, 0.0207, 0.7559], ["Si", 0.7707, 0.749, 0.4196], ["Si", 0.2798, 0.5743, 0.9565], ["O", 0.4264, 0.0814, 0.1943], ["O", 0.4276, 0.6474, 0.335], ["O", 0.5935, 0.2892, 0.6322], ["O", 0.1276, 0.1466, 0.8857], ["Si", 0.5936, 0.3006, 0.1331], ["O", 0.115, 0.6784, 0.2755], ["O", 0.0017, 0.8161, 0.054], ["Si", 0.7877, 0.8163, 0.6699], ["O", 0.9133, 0.8693, 0.6553], ["O", 0.8414, 0.4605, 0.0297], ["O", 0.3567, 0.2706, 0.3885], ["O", 0.6794, 0.8025, 0.3315], ["Si", 0.3578, 0.5838, 0.7219], ["O", 0.3239, 0.06, 0.9351], ["O", 0.3076, 0.3492, 0.5846], ["O", 0.8939, 0.7926, 0.3854], ["O", 0.6145, 0.7753, 0.1234], ["O", 0.9473, 0.3153, 0.242], ["O", 0.6363, 0.378, 0.025], ["O", 0.3896, 0.5483, 0.1542], ["Zr", 0.9272, 0.3271, 0.0781], ["O", 0.1115, 0.449, 0.5952], ["O", 0.9215, 0.1173, 0.8065], ["O", 0.2166, 0.1489, 0.5224], ["O", 0.7856, 0.6955, 0.7391], ["O", 0.3101, 0.802, 0.1542], ["O", 0.0831, 0.363, 0.0383]]}, "structure_after_r2scan": {"lattice_angstrom": [[11.849, -0.018, 0.096], [-0.018, 12.05, 0.192], [0.096, 0.192, 11.482]], "sites_fractional": [["O", 0.2575, 0.213, 0.0511], ["Si", 0.0852, 0.1601, 0.5359], ["Si", 0.5405, 0.062, 0.1282], ["O", 0.7304, 0.4992, 0.8335], ["Si", 0.4274, 0.9782, 0.9084], ["O", 0.6695, 0.6013, 0.023], ["O", 0.4703, 0.3341, 0.1941], ["Si", 0.3267, 0.2334, 0.5243], ["O", 0.2951, 0.5682, 0.6137], ["O", 0.4838, 0.4449, 0.4527], ["Si", 0.0273, 0.9355, 0.6156], ["O", 0.281, 0.574, 0.8437], ["O", 0.7279, 0.7846, 0.5448], ["Si", 0.4535, 0.7417, 0.869], ["O", 0.0234, 0.6474, 0.5284], ["O", 0.2035, 0.0995, 0.2851], ["O", 0.1384, 0.0303, 0.0854], ["O", 0.1892, 0.6403, 0.0308], ["O", 0.1097, 0.857, 0.5452], ["Si", 0.0455, 0.1148, 0.7739], ["O", 0.6116, 0.2038, 0.4341], ["O", 0.6334, 0.9889, 0.1988], ["Si", 0.2394, 0.4632, 0.5502], ["O", 0.9886, 0.0989, 0.2557], ["O", 0.8416, 0.1962, 0.002], ["O", 0.7062, 0.08, 0.858], ["O", 0.0747, 0.9888, 0.7352], ["Zr", 0.4367, 0.6944, 0.1642], ["O", 0.5078, 0.0085, 0.7968], ["O", 0.4343, 0.1653, 0.5739], ["O", 0.7264, 0.5243, 0.6065], ["Si", 0.6722, 0.7325, 0.9922], ["Zr", 0.1471, 0.7604, 0.1375], ["Zr", 0.3806, 0.4633, 0.3033], ["O", 0.5874, 0.7627, 0.8883], ["O", 0.0383, 0.2378, 0.4304], ["O", 0.7164, 0.3959, 0.4316], ["O", 0.7018, 0.9003, 0.7343], ["Zr", 0.3252, 0.2026, 0.2411], ["O", 0.3844, 0.8523, 0.8966], ["Si", 0.2054, 0.1042, 0.9855], ["O", 0.5055, 0.9871, 0.0208], ["O", 0.2512, 0.4843, 0.4121], ["O", 0.6376, 0.0818, 0.63], ["O", 0.7963, 0.7801, 0.9677], ["O", 0.097, 0.8996, 0.2687], ["Si", 0.5699, 0.1835, 0.5696], ["Si", 0.7166, 0.4843, 0.9763], ["O", 0.2861, 0.4278, 0.9869], ["O", 0.5893, 0.1811, 0.0808], ["Si", 0.2124, 0.345, 0.0665], ["Si", 0.7864, 0.5018, 0.4729], ["O", 0.8244, 0.2014, 0.3822], ["O", 0.0124, 0.0457, 0.5288], ["Si", 0.8823, 0.862, 0.0373], ["Zr", 0.052, 0.7712, 0.4088], ["O", 0.2418, 0.3541, 0.2031], ["Si", 0.9521, 0.2094, 0.3271], ["O", 0.4675, 0.494, 0.7279], ["O", 0.6885, 0.304, 0.2318], ["Si", 0.7111, 0.2744, 0.3682], ["Zr", 0.5572, 0.444, 0.5958], ["O", 0.9245, 0.5262, 0.7034], ["O", 0.0666, 0.2041, 0.6672], ["O", 0.7615, 0.6155, 0.4016], ["Si", 0.7964, 0.5643, 0.7271], ["Si", 0.6871, 0.8673, 0.2031], ["O", 0.914, 0.4663, 0.4898], ["O", 0.8164, 0.8719, 0.1625], ["Si", 0.831, 0.0961, 0.9122], ["O", 0.4286, 0.7015, 0.7402], ["O", 0.8763, 0.9823, 0.972], ["Si", 0.1048, 0.0284, 0.2279], ["Si", 0.9996, 0.5262, 0.5805], ["O", 0.4201, 0.6516, 0.975], ["Si", 0.6398, 0.0176, 0.756], ["Si", 0.7661, 0.7511, 0.4154], ["Si", 0.2965, 0.5653, 0.9906], ["O", 0.4345, 0.0839, 0.2109], ["O", 0.4606, 0.6133, 0.307], ["O", 0.5974, 0.2931, 0.6411], ["O", 0.1194, 0.1438, 0.8861], ["Si", 0.5897, 0.3051, 0.1328], ["O", 0.1087, 0.68, 0.2802], ["O", 0.0054, 0.8146, 0.051], ["Si", 0.7841, 0.817, 0.6668], ["O", 0.9066, 0.8742, 0.6475], ["O", 0.8397, 0.4578, 0.0261], ["O", 0.3544, 0.273, 0.3906], ["O", 0.6735, 0.8061, 0.3285], ["Si", 0.363, 0.5809, 0.733], ["O", 0.3135, 0.0493, 0.9238], ["O", 0.3, 0.3461, 0.594], ["O", 0.89, 0.7961, 0.3854], ["O", 0.615, 0.7845, 0.1138], ["O", 0.9455, 0.3128, 0.2348], ["O", 0.6284, 0.3899, 0.0251], ["O", 0.3511, 0.5516, 0.1385], ["Zr", 0.9233, 0.3226, 0.0681], ["O", 0.1094, 0.451, 0.5958], ["O", 0.9131, 0.1263, 0.8023], ["O", 0.2212, 0.1483, 0.5261], ["O", 0.7892, 0.6968, 0.7381], ["O", 0.3132, 0.7962, 0.1679], ["O", 0.0826, 0.3437, 0.0283]]}, "run_times": ["r²SCAN and HSE06 on the channel in our DFT code, 2 runs (3 to 12 atoms): 24 to 45 s each on 16 vCPUs (AMD EPYC, Intel Xeon).", "melt, quench and vibrations of the glass with PET-MAD, 6 runs (105 atoms): 2,096 to 2,919 s each on 4 vCPUs (AMD EPYC).", "r²SCAN relaxation of the glass in our DFT code, 6 runs (105 atoms): 147 to 298 s each on 16 vCPUs (AMD EPYC, Intel Xeon).", "levels of the glass in our DFT code, once with HSE06 and twice with dielectric-dependent PBE0, 6 runs (105 atoms): 172 to 448 s each on 16 vCPUs (AMD EPYC, Intel Xeon).", "melt and quench of the film with PET-MAD, 16 runs (147 atoms): 1,331 to 2,833 s each on 4 vCPUs (AMD EPYC, Intel Xeon).", "relaxation of the sheet on the film with PET-MAD and D3, 16 runs (183 atoms): 484 to 774 s each on 4 vCPUs (AMD EPYC).", "r²SCAN+rVV10 relaxation of the stack in our DFT code, 16 runs (183 atoms): 76 to 252 s each on 16 vCPUs (AMD EPYC, Intel Xeon)."]}